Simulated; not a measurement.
{"formula": "KBeMnS3", "space_group": "Cmcm", "property": "Bader charges", "method": {"name": "r²SCAN, with Bader's analysis of the density", "program": "our DFT code", "known_error": "In our tests on over 100 crystals, our DFT code's and VASP's mean charges of an element differed by 0.01 e in the median, and by about 0.3 e at most, in perchlorates, where our DFT code's match a calculation with all the electrons."}, "notes": ["Sites are numbered by element in the order of the structure's list, and are given only where an element's atoms differ by 0.05 e or more.", "A Bader charge is not an oxidation state: in a salt it's usually smaller, and in an alloy it also counts how the atoms share the space.", "Our own script averages the atoms' charges, and gives any maximum of the density on a bond between two like atoms of a non-metal or metalloid to those atoms.", "The remaining notes are on the crystal's structure and ground state.", "r²SCAN can choose the wrong magnetic order, or give one to a crystal that really has none."], "caution": "The crystal's structure or ground state is in some doubt; see the notes after the results.", "structure": {"cell": {"a": 3.5, "b": 13.92, "c": 10.023}, "sites": [["K", "4c", 0, 0.2532, 0.25], ["Be", "4c", 0, 0.5218, 0.25], ["Mn", "4a", 0, 0, 0], ["S", "4c", 0, 0.9371, 0.25], ["S", "8f", 0, 0.3952, 0.5705]], "relaxed_in": "r²SCAN", "starting_structure": "a calculated one from the Open Quantum Materials Database"}, "values": {"mean_charges_e": {"K": 0.84, "Be": 1.67, "Mn": 1.36, "S": -1.29}, "charges_of_unlike_sites_e": {"S1": -1.5, "S2": -1.18}, "mean_basin_volumes_Å3": {"K": 20.9, "Be": 2.0, "Mn": 10.1, "S": 29.7}}, "ground_state": {"method": "r²SCAN", "program": "our DFT code", "energy_above_hull_meV_per_atom": 13, "magnetic_order": "antiferromagnetic"}, "notes_on_the_results": {"notes": ["The remaining notes are on the crystal's structure and ground state.", "Without a U, the gap in r²SCAN of a compound with moments on an open d shell can be several times too narrow."]}, "run_times": {"this_property": ["Our DFT code, r²SCAN single point with Bader charges (24 atoms, 96 k-points, spin-polarised): 58 s on 16 vCPUs (Intel Xeon)."]}}